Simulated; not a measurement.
{"formula": "TiRh3", "space_group": "Pm-3m", "property": "vacancy", "of": {"defect": "Rh vacancy", "charge": 0}, "method": {"name": "r²SCAN supercell, relaxed in a fixed cell", "program": "dft", "known_error": "In 25 pure metals the vacancy's energy was 0.3 eV from the measured one on average and up to 1.1 eV off; no alloy or metallic compound was checked, and of magnetic compounds only two oxides, whose O vacancies were 0.3 and 0.9 eV too high."}, "notes": ["It is in a supercell of 48 atoms that repeats every 9.4 Å.", "In the compound the chemical potential of Rh is at most its element's, and wherever it is lower, the vacancy costs less by as much."], "caution": "The crystal's structure or ground state is in some doubt; see the notes after the results.", "structure": {"cell": {"a": 3.821}, "sites": [["Ti", "1a", 0, 0, 0], ["Rh", "3c", 0, 0.5, 0.5]], "relaxed_in": "r²SCAN", "starting_structure": "a measured one from the Crystallography Open Database"}, "values": {"formation_energy_with_its_atom_put_in_its_element_eV": 2.62, "the_same_with_no_atom_moved_eV": 2.67, "element_as": "fcc Rh (space group Fm-3m)", "change_of_net_moment_muB": 0.0}, "ground_state": {"method": "r²SCAN", "program": "dft", "energy_above_hull_meV_per_atom": 0, "magnetic_order": "none"}, "notes_on_the_results": {"notes": ["Relaxing moves the nearest atoms: 4 Ti by 0.01 Å inwards on average; 8 Rh by 0.02 Å inwards on average.", "A learned potential (PET-OMat) gave DFT its first guess, and found no other low minimum by pushing the atoms around this vacancy.", "The remaining notes are on the crystal's structure and ground state.", "Learned potentials relaxed some other structures of this formula and put them higher, and DFT didn't calculate them, so one may still be lower."]}, "run_times": {"this_property": ["The learned potential PET-OMat, relaxations of a supercell with a vacancy (47 atoms, 1 defect position): 20 s on 16 vCPUs (Intel Xeon).", "r²SCAN relaxation in a fixed cell, 2 runs (3×3×3 k-mesh, 4 steps): 97 s (47 atoms) and 5.3 min (48 atoms) on 16 vCPUs.", "r²SCAN single point, 4 runs (47 atoms): from 32 s (3×3×3 k-mesh) to 8.0 min (6×6×6 k-mesh) on 16 vCPUs (AMD EPYC), summing to 15 min.", "r²SCAN single point, 2 runs (4 atoms): 8 s (324 k-points) and 49 s (2,592 k-points) on 4 vCPUs (AMD EPYC).", "Together these used 5.9 vCPU-hours.", "Its runs, timed or not, include those on the perfect crystal, but not any shared ones behind its element's energy."]}}